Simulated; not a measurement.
{"formula": "Fr3ThF7", "space_group": "Cm", "property": "refractive index and optical absorption", "method": {"name": "r²SCAN with spin–orbit coupling, by independent particles, with the shift that would give HSE06's gap without the coupling, and without excitons, local fields or phonons", "program": "dft", "known_error": "In our tests it missed 15 measured gaps of compounds of Tl, Pb or Bi by 0.4 eV on average, mostly too low, and eight refractive indices were 4% too high."}, "notes": ["Each transition is smeared by 0.1 eV, which limits how well an onset is placed.", "The onsets rest on HSE06's gap, which is too narrow in such halides, and leave out excitons, which lower a real edge and so take back part of that error. In our tests on five, that gap lay from 1.5 eV under the measured edge of absorption to 0.3 above it.", "The remaining notes are on the crystal's structure and ground state.", "Nearly all the compounds of Fr from which the hull is built are copies of like elements' compounds, so a missing competing phase is likelier than usual.", "The gap of a halide in r²SCAN is typically 25 to 35% too narrow, by our tests.", "With spin–orbit coupling a gap in r²SCAN is usually too narrow, so it needn't be nearer the real one than the gap without."], "structure": {"cell": {"a": 9.647, "b": 9.227, "c": 7.887, "beta": 124.01}, "sites": [["Fr", "2a", 0, 0, 0], ["Fr", "4b", 0.0005, 0.261, 0.5012], ["Th", "2a", 0.4558, 0, 0.9689], ["F", "2a", 0.1659, 0, 0.7677], ["F", "2a", 0.3706, 0, 0.1886], ["F", "2a", 0.6226, 0, 0.8466], ["F", "4b", 0.1269, 0.3293, 0.2037], ["F", "4b", 0.3749, 0.2079, 0.7749]], "relaxed_in": "r²SCAN", "starting_structure": "a guess, made by putting other elements into another crystal's structure, with its cell estimated from like compounds, by learned potentials and a fit to DFT's volumes"}, "values": {"refractive_index_at_long_wavelengths": 1.5, "electronic_permittivity": 2.26, "refractive_index_at_589_nm": 1.51, "birefringence_at_long_wavelengths": 0.009, "birefringence_at_589_nm": 0.009, "abbe_number": 74, "onset_of_direct_absorption_at_1_per_μm_eV": 7.53, "onset_above_band_gap_eV": 0.52, "onset_of_direct_absorption_at_10_per_μm_eV": 8.48, "direct_absorption_at_589_nm_per_μm": 0, "efficiency_of_an_ideal_solar_cell_0.5_μm_thick_by_direct_absorption_percent": 0.0}, "ground_state": {"method": "r²SCAN", "program": "dft", "energy_above_hull_meV_per_atom": 4, "magnetic_order": "none"}, "notes_on_the_results": {"notes": ["Every transition is moved up by 1.14 eV, which without the coupling would make the least direct gap 7.29 eV, as in HSE06. The coupling narrows r²SCAN's least direct gap by 0.22 eV, to 5.92 eV, which the shift makes 7.07 eV. It narrows r²SCAN's band gap by 0.28 eV, and the same change turns the 7.29 eV in HSE06 into 7.00 eV.", "Direct absorption that is under 1 per μm, but can still matter in a thick piece, begins at the least direct gap of 7.07 eV.", "Some polarisation reaches 1 per μm at 7.47 eV, and at 7.58 eV all of them do, a spread of 0.11 eV. The first polarisation lies nearly perpendicular to the bc plane and the last at 7° from c, 80° apart.", "Up to 14 eV, the mean ε₂, smoothed by 0.1 eV, has a peak of 2.7 at 11.8 eV.", "Without the coupling, by the same functional and shift, absorption would reach 1 per μm at 7.71 eV, which is 0.42 eV above its band gap of 7.29 eV; the spread between polarisations would be 0.21 eV; the index at 589 nm would be 1.51; the Abbe number would be 77.8; a film's efficiency would be 0.0%."]}, "run_times": {"this_property": ["r²SCAN single point (11 atoms, 32 k-points): 19 s on 4 vCPUs (AMD EPYC).", "HSE06 single point with band energies (11 atoms, 16 k-points, bands at 3 k-points): 18 s on 16 vCPUs (Intel Xeon).", "r²SCAN+SOC single point with band energies (11 atoms, 32 k-points, with a search for the band edges over many further k-points): 3.9 min on 16 vCPUs (Intel Xeon).", "r²SCAN+SOC single point with independent-particle optics (11 atoms, 36 k-points, 972-point k-mesh for the optics, 138 empty bands): 54 min on 16 vCPUs (Intel Xeon).", "r²SCAN single point with independent-particle optics (11 atoms, 36 k-points, 972-point k-mesh for the optics, 69 empty bands): 4.5 min on 16 vCPUs (Intel Xeon).", "r²SCAN single point with independent-particle optics (11 atoms, 60 k-points, 69 empty bands, k·p interpolation between the k-points): 7.6 min on 4 vCPUs (AMD EPYC).", "Together these used 17 vCPU-hours."]}}